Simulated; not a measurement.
{"material": "amorphous Ag₂₃Sb₂₃Se₂₇Te₂₇", "family": "infrared chalcogenide glasses", "design": {"base": "Se", "second": "Te", "second_percent": 27, "third": "Sb", "third_percent": 23, "fourth": "Ag", "fourth_percent": 23}, "nominal_atomic_percent": {"Ag": 23.0, "Sb": 23.0, "Se": 27.0, "Te": 27.0}, "method": "One cell of this glass, which learned potentials quenched from the melt and DFT then relaxed. One cell's values scatter about the glass's. The melts were cooled under a load, which was chosen to bring six trial glasses near their measured densities. So fast a quench leaves more disorder than a real glass has, and the composition may really crystallise or unmix. VASP then calculated the cells in r²SCAN+rVV10 at one k-point, without spin. A cell counts as relaxed if no force is over 0.15 eV/Å. A learned potential proposes how the ions follow a strain or a field, and directions in which it slides are pinned. That can leave one cell's modulus a fifth too high. The moduli are Voigt's averages, an upper bound. Neighbours are counted within 0.4 Å of the sum of their covalent radii but not across four-membered rings, and their means are over the atoms. The mean bond length averages each kind of bond's median. The formation energy is from the elements' crystals and molecules, whose runs had their own cutoff and k-meshes, with no correction. The electrons' responses are plain r²SCAN's. The spectrum is of independent electrons on a finer mesh, with the empty bands raised by HSE06's shift. Tauc's line is fitted where α is 100,000 to 400,000 per cm. The index is at 1550 nm, from that spectrum alone. The index leaves out the defects' absorption, below the Tauc gap or under 0.25 eV in r²SCAN. A nearly gapless cell's index can be a fifth from the others'.", "check_against_measurements": {"summary": "Against measurements on chalcogenide films and glasses, this method's mean error, and its root-mean-square error in a change, were: density 3% low and 4% (32 cases, and 1 with no value); Young's modulus 14% low and 20% (32 cases); index 7% high and 11% (18 cases); dielectric constant κ 4% high and 24% (8 cases, and 2 with no value); Tauc gap 22% low and 29% (27 cases). Over amorphous materials of all sorts, they were 1% high and 2% for 50 bond lengths, and 1% high and 13% for 53 coordination numbers. Between like materials the Tauc gap did no better than predicting no change. There were too few cases to judge dielectric constant κ. No formation energy or thermal conductivity was compared.", "properties": {"density": {"bar": "met", "least_change_taken_as_resolved": "10%"}, "Young's modulus": {"bar": "missed, with an error in a change of 20%, against a bar of 13% and 44% for predicting no change", "least_change_taken_as_resolved": "22%"}, "refractive index": {"bar": "missed, with an error in a change of 11%, against a bar of 3.5% and 22% for predicting no change", "least_change_taken_as_resolved": "13%"}, "mean bond length": {"bar": "missed, with an error in a change of 2.7% among films, against a bar of 2% and 22% for predicting no change", "least_change_taken_as_resolved": "4%"}, "mean coordination number": {"bar": "missed, with an error in a change of 13% (15% among films), against a bar of 10% and 69% for predicting no change", "least_change_taken_as_resolved": "17%"}}, "failed": {"Tauc gap, between like materials": "an error in a change of 29%, against a bar of 9% and 24% for predicting no change"}}, "atoms_in_the_cell": {"Ag": 23, "Sb": 23, "Se": 27, "Te": 27}, "density_g_per_cm3": 6.298, "youngs_modulus_gpa": 27.133, "mean_coordination": 3.8, "mean_bond_length_angstrom": 2.786, "formation_energy_ev_per_atom": -0.075, "bulk_modulus_gpa": 26.623, "shear_modulus_gpa": 10.199, "failures": [], "structure_from_the_learned_potential": {"cubic_cell_side_angstrom": 14.082, "positions_angstrom": {"Ag": [[4.836, 11.157, 11.566], [12.438, 1.684, 2.71], [1.665, 10.445, 0.176], [6.976, 8.642, 0.616], [12.841, 9.987, 0.029], [11.015, 12.12, 13.252], [0.765, 5.605, 12.824], [1.961, 10.767, 7.071], [9.487, 9.518, 12.941], [0.704, 9.834, 11.622], [6.221, 10.537, 2.869], [13.502, 12.771, 12.094], [5.596, 0.932, 11.984], [4.495, 5.08, 13.19], [7.919, 9.442, 8.2], [13.046, 7.646, 12.134], [13.161, 9.466, 9.259], [11.771, 3.473, 5.066], [0.754, 5.263, 7.644], [5.324, 7.887, 4.258], [2.785, 8.282, 5.549], [10.912, 4.167, 2.276], [2.646, 3.731, 9.301]], "Sb": [[2.659, 4.047, 2.544], [5.732, 11.129, 7.241], [7.812, 1.894, 8.923], [11.512, 6.4, 6.917], [2.709, 0.265, 4.115], [2.992, 0.057, 14.005], [7.002, 6.942, 10.5], [8.184, 5.019, 5.452], [9.83, 6.129, 10.361], [4.863, 5.3, 7.487], [8.376, 4.437, 13.674], [8.854, 14.073, 5.911], [7.613, 2.415, 2.596], [3.074, 8.008, 2.285], [8.773, 0.573, 12.411], [12.202, 7.521, 3.08], [3.955, 0.363, 8.937], [9.513, 12.783, 2.164], [12.463, 3.157, 10.622], [11.887, 11.192, 5.781], [10.219, 12.522, 9.238], [0.716, 10.346, 3.378], [0.063, 1.084, 6.751]], "Se": [[11.178, 0.095, 11.399], [6.678, 6.465, 13.05], [4.22, 1.955, 2.781], [13.98, 8.314, 4.877], [5.189, 2.483, 9.949], [10.254, 7.446, 4.919], [0.676, 1.917, 4.09], [0.527, 12.043, 5.335], [1.95, 12.368, 12.441], [10.357, 0.783, 8.111], [9.4, 8.566, 1.492], [6.157, 3.507, 6.149], [3.828, 11.085, 8.926], [2.415, 3.834, 14.016], [12.19, 10.217, 11.614], [8.465, 5.116, 2.135], [2.963, 5.632, 10.978], [12.406, 10.717, 2.472], [3.155, 9.035, 11.907], [5.249, 12.958, 13.491], [9.231, 11.413, 6.77], [9.586, 4.751, 7.654], [8.921, 3.089, 10.938], [2.367, 12.761, 2.071], [9.329, 2.558, 4.863], [13.017, 3.267, 7.402], [12.686, 11.894, 8.185]], "Te": [[4.533, 9.87, 0.746], [9.928, 1.658, 1.149], [2.715, 5.537, 5.679], [11.395, 13.766, 4.679], [4.966, 5.903, 2.24], [10.553, 8.399, 8.722], [0.634, 7.808, 0.607], [13.373, 5.767, 10.049], [6.67, 7.406, 6.618], [7.038, 13.491, 3.328], [2.732, 2.132, 7.075], [12.859, 13.338, 0.935], [4.233, 10.535, 4.879], [10.521, 6.862, 13.047], [7.372, 9.691, 10.921], [1.033, 2.132, 11.017], [8.312, 11.959, 13.76], [5.629, 13.941, 6.688], [8.877, 10.183, 3.436], [13.3, 4.913, 3.282], [12.421, 3.926, 13.426], [13.973, 1.765, 0.276], [6.126, 2.753, 14.079], [0.318, 13.977, 9.548], [1.137, 8.238, 8.029], [3.42, 7.827, 9.708], [7.341, 13.408, 10.141]]}}, "structure_relaxed_by_dft": {"cubic_cell_side_angstrom": 14.2, "positions_angstrom": {"Ag": [[4.657, 11.132, 11.806], [12.67, 1.692, 2.774], [1.68, 10.456, 0.054], [7.013, 8.577, 0.673], [12.914, 10.057, 14.175], [11.072, 12.24, 13.239], [1.022, 5.744, 13.193], [1.854, 10.911, 7.207], [9.334, 9.74, 13.144], [0.621, 9.667, 11.636], [6.267, 10.52, 3.028], [13.756, 12.371, 12.345], [5.65, 1.008, 12.109], [4.457, 5.14, 13.259], [7.896, 9.679, 8.305], [13.143, 7.544, 12.556], [13.168, 9.594, 9.255], [12.022, 3.547, 5.202], [0.668, 5.518, 7.92], [5.329, 7.971, 4.404], [2.757, 8.358, 5.728], [11.228, 4.1, 1.914], [2.616, 3.708, 9.331]], "Sb": [[2.817, 4.032, 2.691], [5.638, 11.111, 7.372], [7.795, 1.832, 8.889], [11.534, 6.513, 6.904], [2.736, 0.263, 4.095], [3.035, 0.06, 14.176], [6.925, 7.134, 10.519], [8.214, 4.973, 5.497], [9.885, 6.352, 10.397], [4.901, 5.352, 7.537], [8.461, 4.609, 13.651], [9.051, 0.116, 5.931], [7.75, 2.411, 2.522], [3.225, 7.98, 2.424], [8.913, 0.766, 12.38], [12.304, 7.542, 3.044], [4.021, 0.267, 8.981], [9.561, 12.842, 2.159], [12.596, 3.135, 10.706], [12.044, 11.341, 5.774], [10.327, 12.662, 9.253], [0.738, 10.36, 3.388], [0.08, 1.107, 6.978]], "Se": [[11.307, 0.126, 11.501], [6.629, 6.523, 13.089], [4.343, 1.883, 2.775], [13.97, 8.416, 4.914], [5.226, 2.413, 9.994], [10.305, 7.399, 4.842], [0.802, 2.033, 4.08], [0.52, 12.086, 5.344], [2.128, 12.425, 12.57], [10.481, 0.832, 8.157], [9.435, 8.826, 1.52], [6.138, 3.497, 6.193], [3.718, 11.07, 9.05], [2.508, 3.857, 0.116], [12.255, 10.274, 11.655], [8.801, 5.118, 1.966], [2.851, 5.577, 11.041], [12.598, 10.902, 2.4], [3.103, 8.951, 12.015], [5.293, 13.105, 13.52], [9.297, 11.641, 6.865], [9.683, 4.802, 7.683], [8.912, 3.106, 10.843], [2.441, 12.827, 2.094], [9.543, 2.685, 4.824], [13.239, 3.386, 7.57], [12.833, 12.025, 8.178]], "Te": [[4.601, 9.884, 0.881], [10.119, 1.544, 1.177], [2.603, 5.621, 5.879], [11.528, 13.9, 4.592], [5.184, 5.959, 2.374], [10.521, 8.557, 8.706], [0.647, 7.938, 0.683], [13.268, 5.87, 10.249], [6.693, 7.454, 6.737], [7.133, 13.712, 3.295], [2.759, 2.076, 7.163], [13.095, 13.442, 0.736], [4.211, 10.583, 4.953], [10.438, 7.219, 13.056], [7.27, 9.866, 11.035], [1.074, 2.123, 11.171], [8.339, 12.218, 13.802], [5.634, 13.889, 6.705], [8.907, 10.301, 3.588], [13.395, 4.944, 3.299], [12.655, 4.1, 13.487], [14.061, 1.822, 0.277], [6.278, 2.822, 14.154], [0.345, 14.094, 9.656], [1.061, 8.323, 8.175], [3.537, 7.752, 9.847], [7.469, 13.514, 10.217]]}}, "run_times": ["melt and quench on the learned potential PET-MAD-S 1.6 (with VASP's single points, to correct its pressure), 6 runs (100 atoms): 4,697 to 5,477 s each on 4 vCPUs (AMD EPYC).", "r²SCAN+rVV10 relaxation in VASP, 6 runs (100 atoms): 557 to 2,729 s each on 16 vCPUs (AMD EPYC, Intel Xeon).", "r²SCAN response to a field in VASP, with no result, 3 runs: 128 to 5,590 s each on 16 vCPUs (AMD EPYC, Intel Xeon).", "r²SCAN+rVV10 elastic constants in VASP, 6 runs (100 atoms): 688 to 1,768 s each on 16 vCPUs (AMD EPYC).", "HSE06 levels in VASP, 4 runs (100 atoms): 186 to 381 s each on 16 vCPUs (AMD EPYC, Intel Xeon).", "r²SCAN optical spectrum in VASP, 4 runs (100 atoms): 557 to 901 s each on 16 vCPUs (AMD EPYC).", "r²SCAN response to a field in VASP (100 atoms): 3,643 s on 16 vCPUs (AMD EPYC).", "r²SCAN+rVV10 force constants in VASP (100 atoms): 842 s on 16 vCPUs (AMD EPYC)."]}